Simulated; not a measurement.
{"formula": "Cs3FeSe3", "space_group": "Cmce", "property": "lattice thermal conductivity", "of": {"temperature_K": 300}, "method": {"name": "harmonic phonons by finite displacements in r²SCAN+rVV10", "program": "Our DFT code for the forces and phonopy 4.13 for the interpolation, with our own scripts for the force constants and sums", "known_error": "In our tests of r²SCAN, 11 of 136 crystals with a measured structure had an imaginary mode, and in 7 crystals whose lowest mode was at 20i to 73i cm⁻¹, VASP's lay within 9 cm⁻¹ of it."}, "notes": ["The remaining notes are on the crystal's structure and ground state.", "Without a U, the gap in r²SCAN+rVV10 of a compound with moments on an open d shell can be several times too narrow.", "r²SCAN+rVV10 can choose the wrong magnetic order, or give one to a crystal that really has none."], "caution": "Some of these results are doubtful; see the notes after them.", "values": {"conductivity_W_per_m_K": null}, "structure": {"cell": {"a": 19.933, "b": 7.446, "c": 13.877}, "sites": [["Cs", "8f", 0, 0.1212, 0.1942], ["Cs", "16g", 0.1765, 0.1405, 0.878], ["Fe", "8d", 0.4237, 0, 0], ["Se", "8f", 0, 0.2275, 0.444], ["Se", "16g", 0.1433, 0.1248, 0.6247]], "relaxed_in": "r²SCAN+rVV10", "starting_structure": "a calculated one from the Materials Project"}, "ground_state": {"method": "r²SCAN+rVV10", "program": "our DFT code", "energy_above_hull_meV_per_atom": 0, "magnetic_order": "antiferromagnetic"}, "notes_on_the_results": {"notes": ["No conductivity was calculated, since the Boltzmann equation needs every phonon to be real.", "There are imaginary modes at 2 of the 6 wavevectors that were calculated. The lowest calculated mode is 9i cm⁻¹ at Γ. It has 58% of its kinetic energy on Cs and 40% on Se. Se moves furthest. So the crystal would probably distort at 0 K, unless zero-point motion prevents it. Heat can make such a structure stable, which harmonic phonons can't show."]}, "run_times": {"this_property": ["Our DFT code, r²SCAN+rVV10 single point, 37 runs (56 atoms, 24 k-points, spin-polarised): 3.0 to 4.7 min each on 16 vCPUs (AMD EPYC), summing to 2.2 h.", "Our DFT code, r²SCAN+rVV10 single point, 66 runs (112 atoms, 12 k-points, spin-polarised): 4.0 to 6.3 min each on 32 vCPUs, summing to 5.2 h.", "Our DFT code, PBEsol+U single point (56 atoms, 6 k-points, spin-polarised): 27 s on 16 vCPUs (AMD EPYC).", "Our DFT code, PBEsol+U relaxation, 2 runs (56 atoms, spin-polarised): 65 s (6 k-points, 7 steps) and 1.9 min (30 k-points, 2 steps) on 16 vCPUs (AMD EPYC).", "Our DFT code, PBEsol+U single point with band energies, 3 runs (56 atoms, 30 k-points, spin-polarised): from 1.7 min (bands at 15 k-points) to 4.9 min (bands at 49 k-points) on 16 vCPUs (AMD EPYC), summing to 9.4 min.", "Our DFT code, PBEsol+U DFPT permittivity and Born charges with their ground state (56 atoms, 12 k-points, further k-points of its own for the field's response, spin-polarised): 4.7 min on 16 vCPUs (AMD EPYC).", "phonopy, phonon spectrum and thermal properties from given force constants (28 atoms): 15 s on 4 vCPUs (Intel Xeon).", "phonopy, phonon density of states from given force constants (28 atoms): 3 s on 4 vCPUs (Intel Xeon).", "Together these used 207 vCPU-hours."]}}